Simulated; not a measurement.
{"formula": "In(SeO3)F", "space_group": "P2_1/m", "property": "infrared spectrum", "method": {"name": "r²SCAN, from the harmonic vibrations at Γ and the Born charges", "program": "dft", "known_error": "In our tests of r²SCAN on 200 measured infrared and Raman lines of 41 crystals, half of the frequencies were within 1.6% and nine in ten within 7%, soft ones worst, but no intensity was compared with a measurement."}, "notes": ["By symmetry, the optical modes are 11Ag + 7Bg, seen in Raman spectra alone; and 6Au + 9Bu, seen in infrared spectra alone.", "Only a few kinds of bond are examined in naming a mode's motion, so it may also stretch others.", "The lines are at their harmonic, transverse frequencies. Stability away from Γ wasn't calculated. Intensities are areas, averaged over directions and for a mole of the formula as it's written. A relative one has the largest as 100, and is null where symmetry forbids the line. Brackets give the direction of the field that is absorbed. Only the main shares of the kinetic energy are given.", "The remaining notes are on the crystal's structure and ground state.", "The gap in r²SCAN is typically 20 to 30% too narrow, by our tests."], "structure": {"cell": {"a": 4.235, "b": 6.757, "c": 6.336, "beta": 95.54}, "sites": [["In", "2e", 0.0451, 0.25, 0.1266], ["Se", "2e", 0.8296, 0.25, 0.637], ["O", "2e", 0.1155, 0.25, 0.4714], ["O", "4f", 0.0421, 0.5722, 0.1787], ["F", "2e", 0.5433, 0.25, 0.1364]], "relaxed_in": "r²SCAN", "starting_structure": "a calculated one, made by putting other elements into a structure from the Materials Project or the Crystallography Open Database and relaxing it with the learned potential PET-OMat"}, "values": {"infrared_active_lines": 15, "strongest_line_cm-1": 636, "its_intensity_km_per_mol": 902, "total_intensity_km_per_mol": 2971, "highest_polar_longitudinal_frequency_cm-1": 879, "lines": [{"frequency_cm-1": 38, "symmetry": "Bg", "relative_intensity": null, "raman_active": true, "kinetic_energy": "O 75%, Se 22%", "motion": "turns SeO₃ groups"}, {"frequency_cm-1": 55, "symmetry": "Ag", "relative_intensity": null, "raman_active": true, "kinetic_energy": "Se 48%, O 27%, In 22%", "motion": "shifts SeO₃ groups"}, {"frequency_cm-1": 78, "symmetry": "Au (∥ b)", "relative_intensity": 0, "raman_active": false, "kinetic_energy": "O 74%, Se 22%", "motion": "turns SeO₃ groups"}, {"frequency_cm-1": 98, "symmetry": "Ag", "relative_intensity": null, "raman_active": true, "kinetic_energy": "In 65%, F 17%"}, {"frequency_cm-1": 111, "symmetry": "Bg", "relative_intensity": null, "raman_active": true, "kinetic_energy": "Se 29%, In 29%, O 22%"}, {"frequency_cm-1": 111, "symmetry": "Ag", "relative_intensity": null, "raman_active": true, "kinetic_energy": "In 61%, F 16%"}, {"frequency_cm-1": 124, "symmetry": "Bu (⊥ b)", "relative_intensity": 2, "raman_active": false, "kinetic_energy": "Se 41%, In 34%, O 18%"}, {"frequency_cm-1": 137, "symmetry": "Bu (⊥ b)", "relative_intensity": 10, "raman_active": false, "kinetic_energy": "F 75%"}, {"frequency_cm-1": 143, "symmetry": "Ag", "relative_intensity": null, "raman_active": true, "kinetic_energy": "F 61%, In 17%, Se 17%"}, {"frequency_cm-1": 143, "symmetry": "Au (∥ b)", "relative_intensity": 5, "raman_active": false, "kinetic_energy": "F 90%"}, {"frequency_cm-1": 155, "symmetry": "Bg", "relative_intensity": null, "raman_active": true, "kinetic_energy": "F 52%, O 33%"}, {"frequency_cm-1": 176, "symmetry": "Au (∥ b)", "relative_intensity": 17, "raman_active": false, "kinetic_energy": "O 42%, In 41%, Se 15%"}, {"frequency_cm-1": 185, "symmetry": "Ag", "relative_intensity": null, "raman_active": true, "kinetic_energy": "O 53%, Se 27%", "motion": "turns SeO₃ groups"}, {"frequency_cm-1": 186, "symmetry": "Bg", "relative_intensity": null, "raman_active": true, "kinetic_energy": "In 39%, O 34%, F 26%"}, {"frequency_cm-1": 193, "symmetry": "Bu (⊥ b)", "relative_intensity": 6, "raman_active": false, "kinetic_energy": "O 54%, In 21%"}, {"frequency_cm-1": 252, "symmetry": "Bg", "relative_intensity": null, "raman_active": true, "kinetic_energy": "O 56%, In 28%, Se 16%", "motion": "stretches In–O"}, {"frequency_cm-1": 255, "symmetry": "Bu (⊥ b)", "relative_intensity": 30, "raman_active": false, "kinetic_energy": "O 45%, In 39%, Se 16%", "motion": "stretches In–O"}, {"frequency_cm-1": 280, "symmetry": "Au (∥ b)", "relative_intensity": 0, "raman_active": false, "kinetic_energy": "O 89%", "motion": "bends SeO₃ groups"}, {"frequency_cm-1": 290, "symmetry": "Ag", "relative_intensity": null, "raman_active": true, "kinetic_energy": "O 48%, Se 36%, In 15%", "motion": "shifts SeO₃ groups"}, {"frequency_cm-1": 328, "symmetry": "Au (∥ b)", "relative_intensity": 1, "raman_active": false, "kinetic_energy": "O 89%", "motion": "turns SeO₃ groups"}, {"frequency_cm-1": 389, "symmetry": "Bg", "relative_intensity": null, "raman_active": true, "kinetic_energy": "O 91%", "motion": "bends SeO₃ groups"}, {"frequency_cm-1": 438, "symmetry": "Ag", "relative_intensity": null, "raman_active": true, "kinetic_energy": "O 77%, Se 16%", "motion": "bends SeO₃ groups"}, {"frequency_cm-1": 445, "symmetry": "Bu (⊥ b)", "relative_intensity": 28, "raman_active": false, "kinetic_energy": "O 63%, F 19%", "motion": "bends SeO₃ groups"}, {"frequency_cm-1": 470, "symmetry": "Ag", "relative_intensity": null, "raman_active": true, "kinetic_energy": "F 86%", "motion": "stretches In–F"}, {"frequency_cm-1": 477, "symmetry": "Bu (⊥ b)", "relative_intensity": 12, "raman_active": false, "kinetic_energy": "F 71%, O 21%", "motion": "stretches In–F"}, {"frequency_cm-1": 511, "symmetry": "Bu (⊥ b)", "relative_intensity": 41, "raman_active": false, "kinetic_energy": "O 77%, Se 22%", "motion": "bends SeO₃ groups"}, {"frequency_cm-1": 551, "symmetry": "Ag", "relative_intensity": null, "raman_active": true, "kinetic_energy": "O 91%", "motion": "bends SeO₃ groups"}, {"frequency_cm-1": 636, "symmetry": "Au (∥ b)", "relative_intensity": 100, "raman_active": false, "kinetic_energy": "O 83%, Se 16%", "motion": "stretches Se–O antisymmetrically"}, {"frequency_cm-1": 755, "symmetry": "Bg", "relative_intensity": null, "raman_active": true, "kinetic_energy": "O 89%", "motion": "stretches Se–O antisymmetrically"}, {"frequency_cm-1": 765, "symmetry": "Ag", "relative_intensity": null, "raman_active": true, "kinetic_energy": "O 83%, Se 16%", "motion": "stretches Se–O antisymmetrically"}, {"frequency_cm-1": 791, "symmetry": "Bu (⊥ b)", "relative_intensity": 63, "raman_active": false, "kinetic_energy": "O 88%", "motion": "stretches Se–O antisymmetrically"}, {"frequency_cm-1": 836, "symmetry": "Bu (⊥ b)", "relative_intensity": 13, "raman_active": false, "kinetic_energy": "O 91%", "motion": "stretches Se–O symmetrically"}, {"frequency_cm-1": 866, "symmetry": "Ag", "relative_intensity": null, "raman_active": true, "kinetic_energy": "O 93%", "motion": "stretches Se–O symmetrically"}]}, "ground_state": {"method": "r²SCAN", "program": "dft", "energy_above_hull_meV_per_atom": 10, "magnetic_order": "none"}, "notes_on_the_results": {"notes": ["The Born charges, as means over directions and each element's atoms, are 3.70 for In, 2.56 for Se, −1.65 for O and −1.30 for F. A line's dipole needn't follow from the mean Born charges, since their principal values run from 1.60 to 3.43 for Se, from −2.93 to −0.69 for O and from −2.09 to −0.81 for F.", "The remaining notes are on the crystal's structure and ground state.", "The crystal lies 10 meV per atom above another structure of this formula, one from OQMD in space group P-1."]}, "run_times": {"this_property": ["r²SCAN DFPT Γ-point phonons, permittivity and Born charges with their ground state (12 atoms, 48 k-points, further k-points of its own for the field's response): 13 s on 16 vCPUs (AMD EPYC)."]}}